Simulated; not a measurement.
{"formula": "Gd3Y13O24", "space_group": "P1", "property": "electric field gradients and quadrupole couplings", "method": {"name": "r²SCAN", "program": "dft", "known_error": "In our tests on 74 crystals, none a known magnet or with a U, 83 quadrupole couplings lay typically 10% from the measured ones, but small ones can be far off, and in four salts with nearly degenerate d orbitals Fe's Mössbauer splittings were mostly 1.6 to 3 times too large."}, "notes": ["The gradients are for atoms at rest. Vzz is the tensor's principal value of largest size. A coupling is the size of eQVzz/h, for the isotope's tabulated quadrupole moment Q (Stone, IAEA, INDC(NDS)-0833, 2021). A site's number counts its element's sites in the structure's order.", "Spin–orbit coupling is left out, which can move the gradients at and beside Gd. In our tests it moved some heavy elements' by next to nothing, and Bi's in Bi₂Se₃ by over half.", "The gradient at Gd1, Gd2 and Gd3 is less sure than the known error says: in our tests on three metals, Gd's was 0.4 to 1.6 times the measured one.", "The gradients are those of the magnetic state, whose order, uneven filling of the orbitals or slight distortion can give a site a gradient or an asymmetry that the structure's symmetry forbids. Where it makes a site's atoms differ, the largest is given. An NQR line leaves out the hyperfine field of that order, which would split it.", "The remaining notes are on the crystal's structure and ground state.", "The gap in r²SCAN is typically 20 to 30% too narrow, by our tests.", "r²SCAN can choose the wrong magnetic order, or give one to a crystal that really has none."], "caution": "The crystal's structure or ground state is in some doubt; see the notes after the results.", "structure": {"cell": {"a": 9.208, "b": 9.224, "c": 9.224, "alpha": 109.5, "beta": 109.43, "gamma": 109.44}, "sites": [["Gd", "1a", 0, 0, 0], ["Gd", "1a", 0.0318, 0.2173, 0.7483], ["Gd", "1a", 0.8128, 0.5308, 0.781], ["Y", "1a", 0.0321, 0.7165, 0.2502], ["Y", "1a", 0.0654, 0.5007, 0.5638], ["Y", "1a", 0.2506, 0.4686, 0.2832], ["Y", "1a", 0.2818, 0.2492, 0.5306], ["Y", "1a", 0.283, 0.7504, 0.032], ["Y", "1a", 0.3153, 0.0322, 0.7806], ["Y", "1a", 0.4981, 0.998, 0.4976], ["Y", "1a", 0.5309, 0.7827, 0.8137], ["Y", "1a", 0.532, 0.2816, 0.3131], ["Y", "1a", 0.564, 0.4995, 0.0642], ["Y", "1a", 0.7483, 0.966, 0.2804], ["Y", "1a", 0.7813, 0.25, 0.0333], ["Y", "1a", 0.781, 0.7483, 0.5294], ["O", "1a", 0.0104, 0.218, 0.4856], ["O", "1a", 0.0111, 0.4893, 0.303], ["O", "1a", 0.0216, 0.2639, 0.0031], ["O", "1a", 0.0462, 0.4827, 0.8028], ["O", "1a", 0.0523, 0.9752, 0.7678], ["O", "1a", 0.0555, 0.7918, 0.046], ["O", "1a", 0.239, 0.9784, 0.4994], ["O", "1a", 0.2533, 0.2109, 0.2636], ["O", "1a", 0.2722, 0.7823, 0.7928], ["O", "1a", 0.2931, 0.7178, 0.2705], ["O", "1a", 0.316, 0.2917, 0.8008], ["O", "1a", 0.3244, 0.5205, 0.5638], ["O", "1a", 0.51, 0.7068, 0.0203], ["O", "1a", 0.5111, 0.5209, 0.2916], ["O", "1a", 0.5206, 0.0198, 0.2592], ["O", "1a", 0.5413, 0.2381, 0.0624], ["O", "1a", 0.5499, 0.2773, 0.5705], ["O", "1a", 0.5543, 0.0116, 0.7608], ["O", "1a", 0.7369, 0.7383, 0.7567], ["O", "1a", 0.7476, 0.9854, 0.5387], ["O", "1a", 0.7709, 0.4772, 0.9921], ["O", "1a", 0.7889, 0.0208, 0.0728], ["O", "1a", 0.8126, 0.5091, 0.5171], ["O", "1a", 0.8237, 0.7601, 0.3023]], "relaxed_in": "r²SCAN", "starting_structure": "a calculated one from the Materials Project"}, "values": {"sites": {"Gd1": {"Vzz_1e21_V_per_m2": -13.9, "asymmetry": 0.54, "isotope": "155Gd", "quadrupole_coupling_size_MHz": 428, "highest_NQR_line_MHz": 224}, "Gd2": {"Vzz_1e21_V_per_m2": -13.9, "asymmetry": 0.54, "isotope": "155Gd", "quadrupole_coupling_size_MHz": 427, "highest_NQR_line_MHz": 223}, "Gd3": {"Vzz_1e21_V_per_m2": -14.2, "asymmetry": 0.47, "isotope": "155Gd", "quadrupole_coupling_size_MHz": 435, "highest_NQR_line_MHz": 225}, "Y1": {"Vzz_1e21_V_per_m2": -6.28, "asymmetry": 0.4}, "Y2": {"Vzz_1e21_V_per_m2": -6.63, "asymmetry": 0.59}, "Y3": {"Vzz_1e21_V_per_m2": -6.64, "asymmetry": 0.49}, "Y4": {"Vzz_1e21_V_per_m2": 12.2, "asymmetry": 0.04}, "Y5": {"Vzz_1e21_V_per_m2": 12.2, "asymmetry": 0.04}, "Y6": {"Vzz_1e21_V_per_m2": -6.2, "asymmetry": 0.49}, "Y7": {"Vzz_1e21_V_per_m2": -6.27, "asymmetry": 0.39}, "Y8": {"Vzz_1e21_V_per_m2": -6.58, "asymmetry": 0.58}, "Y9": {"Vzz_1e21_V_per_m2": -6.34, "asymmetry": 0.41}, "Y10": {"Vzz_1e21_V_per_m2": -6.29, "asymmetry": 0.4}, "Y11": {"Vzz_1e21_V_per_m2": -6.27, "asymmetry": 0.49}, "Y12": {"Vzz_1e21_V_per_m2": 12.2, "asymmetry": 0.04}, "Y13": {"Vzz_1e21_V_per_m2": 11.7, "asymmetry": 0.0}, "O1": {"Vzz_1e21_V_per_m2": 1.43, "asymmetry": 0.51, "Vzz_axis": "at 77° to its shortest bond (to Y)", "isotope": "17O", "quadrupole_coupling_size_MHz": 0.884, "highest_NQR_line_MHz": 0.253}, "O2": {"Vzz_1e21_V_per_m2": 1.45, "asymmetry": 0.42, "Vzz_axis": "at 80° to its shortest bond (to Y)", "isotope": "17O", "quadrupole_coupling_size_MHz": 0.895, "highest_NQR_line_MHz": 0.26}, "O3": {"Vzz_1e21_V_per_m2": 1.38, "asymmetry": 0.53, "Vzz_axis": "at 30° to its shortest bond (to Y)", "isotope": "17O", "quadrupole_coupling_size_MHz": 0.854, "highest_NQR_line_MHz": 0.244}, "O4": {"Vzz_1e21_V_per_m2": 1.34, "asymmetry": 0.49, "Vzz_axis": "at 52° to its shortest bond (to Y)", "isotope": "17O", "quadrupole_coupling_size_MHz": 0.828, "highest_NQR_line_MHz": 0.238}, "O5": {"Vzz_1e21_V_per_m2": 1.38, "asymmetry": 0.46, "Vzz_axis": "at 77° to its shortest bond (to Y)", "isotope": "17O", "quadrupole_coupling_size_MHz": 0.852, "highest_NQR_line_MHz": 0.246}, "O6": {"Vzz_1e21_V_per_m2": 1.34, "asymmetry": 0.52, "Vzz_axis": "at 30° to its shortest bond (to Y)", "isotope": "17O", "quadrupole_coupling_size_MHz": 0.831, "highest_NQR_line_MHz": 0.238}, "O7": {"Vzz_1e21_V_per_m2": 1.41, "asymmetry": 0.44, "Vzz_axis": "at 79° to its shortest bond (to Y)", "isotope": "17O", "quadrupole_coupling_size_MHz": 0.872, "highest_NQR_line_MHz": 0.253}, "O8": {"Vzz_1e21_V_per_m2": 1.35, "asymmetry": 0.61, "Vzz_axis": "at 28° to its shortest bond (to Y)", "isotope": "17O", "quadrupole_coupling_size_MHz": 0.837, "highest_NQR_line_MHz": 0.236}, "O9": {"Vzz_1e21_V_per_m2": 1.5, "asymmetry": 0.46, "Vzz_axis": "at 80° to its shortest bond (to Y)", "isotope": "17O", "quadrupole_coupling_size_MHz": 0.927, "highest_NQR_line_MHz": 0.268}, "O10": {"Vzz_1e21_V_per_m2": 1.4, "asymmetry": 0.42, "Vzz_axis": "at 80° to its shortest bond (to Y)", "isotope": "17O", "quadrupole_coupling_size_MHz": 0.865, "highest_NQR_line_MHz": 0.251}, "O11": {"Vzz_1e21_V_per_m2": 1.34, "asymmetry": 0.47, "Vzz_axis": "at 75° to its shortest bond (to Y)", "isotope": "17O", "quadrupole_coupling_size_MHz": 0.83, "highest_NQR_line_MHz": 0.239}, "O12": {"Vzz_1e21_V_per_m2": 1.48, "asymmetry": 0.45, "Vzz_axis": "at 80° to its shortest bond (to Y)", "isotope": "17O", "quadrupole_coupling_size_MHz": 0.915, "highest_NQR_line_MHz": 0.265}, "O13": {"Vzz_1e21_V_per_m2": 1.42, "asymmetry": 0.51, "Vzz_axis": "at 78° to its shortest bond (to Y)", "isotope": "17O", "quadrupole_coupling_size_MHz": 0.881, "highest_NQR_line_MHz": 0.252}, "O14": {"Vzz_1e21_V_per_m2": 1.38, "asymmetry": 0.57, "Vzz_axis": "at 79° to its shortest bond (to Y)", "isotope": "17O", "quadrupole_coupling_size_MHz": 0.851, "highest_NQR_line_MHz": 0.242}, "O15": {"Vzz_1e21_V_per_m2": 1.35, "asymmetry": 0.59, "Vzz_axis": "at 77° to its shortest bond (to Y)", "isotope": "17O", "quadrupole_coupling_size_MHz": 0.838, "highest_NQR_line_MHz": 0.237}, "O16": {"Vzz_1e21_V_per_m2": 1.39, "asymmetry": 0.49, "Vzz_axis": "at 78° to its shortest bond (to Y)", "isotope": "17O", "quadrupole_coupling_size_MHz": 0.858, "highest_NQR_line_MHz": 0.247}, "O17": {"Vzz_1e21_V_per_m2": 1.34, "asymmetry": 0.52, "Vzz_axis": "at 29° to its shortest bond (to Y)", "isotope": "17O", "quadrupole_coupling_size_MHz": 0.831, "highest_NQR_line_MHz": 0.238}, "O18": {"Vzz_1e21_V_per_m2": 1.45, "asymmetry": 0.47, "Vzz_axis": "at 79° to its shortest bond (to Y)", "isotope": "17O", "quadrupole_coupling_size_MHz": 0.897, "highest_NQR_line_MHz": 0.259}, "O19": {"Vzz_1e21_V_per_m2": 1.37, "asymmetry": 0.44, "Vzz_axis": "at 77° to its shortest bond (to Y)", "isotope": "17O", "quadrupole_coupling_size_MHz": 0.848, "highest_NQR_line_MHz": 0.245}, "O20": {"Vzz_1e21_V_per_m2": 1.36, "asymmetry": 0.47, "Vzz_axis": "at 77° to its shortest bond (to Y)", "isotope": "17O", "quadrupole_coupling_size_MHz": 0.844, "highest_NQR_line_MHz": 0.243}, "O21": {"Vzz_1e21_V_per_m2": 1.31, "asymmetry": 0.61, "Vzz_axis": "at 28° to its shortest bond (to Y)", "isotope": "17O", "quadrupole_coupling_size_MHz": 0.809, "highest_NQR_line_MHz": 0.228}, "O22": {"Vzz_1e21_V_per_m2": 1.38, "asymmetry": 0.47, "Vzz_axis": "at 76° to its shortest bond (to Y)", "isotope": "17O", "quadrupole_coupling_size_MHz": 0.851, "highest_NQR_line_MHz": 0.246}, "O23": {"Vzz_1e21_V_per_m2": 1.38, "asymmetry": 0.56, "Vzz_axis": "at 78° to its shortest bond (to Y)", "isotope": "17O", "quadrupole_coupling_size_MHz": 0.855, "highest_NQR_line_MHz": 0.243}, "O24": {"Vzz_1e21_V_per_m2": 1.39, "asymmetry": 0.59, "Vzz_axis": "at 79° to its shortest bond (to Y)", "isotope": "17O", "quadrupole_coupling_size_MHz": 0.861, "highest_NQR_line_MHz": 0.244}}}, "ground_state": {"method": "r²SCAN", "program": "dft", "energy_above_hull_meV_per_atom": 1, "magnetic_order": "ferrimagnetic", "kind_of_order_is_decided_in_this_method": false}, "notes_on_the_results": {"notes": ["By Löwdin's projections, O12's p orbital along the axis of Vzz holds 1.67 electrons, and the two across it 1.69 each on average; O18's p orbital along the axis of Vzz holds 1.67 electrons, and the two across it 1.69 each on average; O9's p orbital along the axis of Vzz holds 1.67 electrons, and the two across it 1.69 each on average. These counts move charge from anions to cations, so they compare only between sites with like neighbours, and to about 0.03 electron. In our tests an imbalance of under 0.2 electron followed the gradient poorly.", "The remaining notes are on the crystal's structure and ground state.", "The magnetic order is undecided, since the lowest states are too close to rank with confidence."]}, "run_times": {"this_property": ["r²SCAN single point with electric field gradients (40 atoms, 4×4×4 k-mesh, spin-polarised): 3.4 min on 16 vCPUs (AMD EPYC).", "r²SCAN single point (40 atoms, 4×4×4 k-mesh, spin-polarised): 4.2 min on 16 vCPUs (AMD EPYC).", "Together these used 2.0 vCPU-hours."]}}